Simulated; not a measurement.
{"formula": "C12H14Br2CdN2", "space_group": "P2_1/c", "property": "refractive index and optical absorption", "method": {"name": "r²SCAN+rVV10 by independent particles, moved to HSE06's gap, without excitons, local fields, phonons or spin–orbit coupling", "program": "dft", "known_error": "In our tests on 54 crystals with direct gaps over 1.2 eV, it missed the refractive index measured below the gap by 3% on average, while Abbe numbers were about a quarter too high, and absorption near the edge was often only half the measured."}, "notes": ["Local fields would lower the index and the absorption most for light polarised perpendicular to its chains.", "The onsets rest on HSE06's gap, which is too narrow in such halides, and leave out excitons, which lower a real edge and so take back part of that error. In our tests on five, that gap lay from 1.5 eV under the measured edge of absorption to 0.3 above it.", "The remaining notes are on the crystal's structure and ground state.", "The gap in r²SCAN+rVV10 is typically 20 to 30% too narrow, by our tests."], "values": {"refractive_index_at_long_wavelengths": 1.79, "electronic_permittivity": 3.21, "refractive_index_at_589_nm": 1.83, "refractive_index_at_589_nm_by_polarisation": {"at 27° from a": 1.66, "along b": 1.89, "at 25° from c": 1.93}, "birefringence_at_long_wavelengths": 0.242, "birefringence_at_589_nm": 0.267, "abbe_number": 28, "onset_of_direct_absorption_at_1_per_μm_eV": 4.66, "onset_above_band_gap_eV": 0.41, "onset_of_direct_absorption_at_10_per_μm_eV": 5.23, "direct_absorption_at_589_nm_per_μm": 0, "efficiency_of_an_ideal_solar_cell_0.5_μm_thick_by_direct_absorption_percent": 0.0}, "structure": {"cell": {"a": 3.902, "b": 14.776, "c": 11.539, "beta": 87.96}, "sites": [["N", "4e", -0.0011, 0.1573, 0.9529], ["H", "4e", -0.0536, 0.0897, 0.3732], ["H", "4e", 0.033, 0.0768, 0.6214], ["H", "4e", 0.2317, 0.6301, 0.7005], ["H", "4e", 0.2754, 0.7065, 0.2576], ["H", "4e", 0.2279, 0.1958, 0.103], ["H", "4e", 0.3668, 0.1513, 0.6551], ["H", "4e", 0.4223, 0.0734, 0.5397], ["Cd", "2a", 0, 0, 0], ["C", "4e", -0.0389, 0.1606, 0.3969], ["C", "4e", 0.1369, 0.6837, 0.6463], ["C", "4e", 0.1609, 0.726, 0.1772], ["C", "4e", 0.1163, 0.2207, 0.0242], ["C", "4e", 0.1038, 0.1869, 0.5007], ["C", "4e", 0.239, 0.1189, 0.5836], ["Br", "4e", 0.5129, 0.5322, 0.3321]], "relaxed_in": "r²SCAN+rVV10", "starting_structure": "a measured one from the Crystallography Open Database"}, "ground_state": {"method": "r²SCAN+rVV10", "program": "dft", "energy_above_hull_meV_per_atom": 147, "magnetic_order": "none"}, "notes_on_the_results": {"notes": ["Every transition is moved up by 0.87 eV, which makes the least direct gap 4.55 eV, as in HSE06. The band gap in HSE06 is 4.25 eV, and without phonons nothing is absorbed between the two.", "The transition across r²SCAN+rVV10's least direct gap, at Γ, is weak: its Kane energy 2|p|²/m is 0.12 eV, as a mean over polarisations. That is summed over the 2 transitions within about 0.03 eV of the lowest. The first transition at that point whose mean Kane energy is 1 eV or more lies 1.17 eV higher.", "Some polarisation reaches 1 per μm at 4.59 eV, and at 4.82 eV all of them do, a spread of 0.22 eV. The first polarisation lies at 44° from a and the last at 31° from a, 75° apart.", "Up to 12 eV, the mean ε₂, smoothed, has peaks of 3.1 at 5.7 eV, 6.5 at 6.3 eV and 2.3 at 7.8 eV.", "The remaining notes are on the crystal's structure and ground state.", "Its volume ends 6% smaller than in the measured structure from which it began. The calculation leaves out thermal and zero-point expansion."]}, "run_times": {"this_property": ["HSE06 single point with band energies (62 atoms, 10 k-points, bands at 8 k-points): 41 s on 32 vCPUs (AMD EPYC).", "r²SCAN+rVV10 single point with independent-particle optics, 2 runs (62 atoms, 24 k-points): 32 s (1 k-point for the optics, 96 empty bands) and 9.6 min (156 empty bands) on 16 vCPUs (AMD EPYC).", "Together these used 3.1 vCPU-hours."]}}